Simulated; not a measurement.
{"formula": "Ba4MgSbO8", "space_group": "Cmmm", "property": "relaxed structure and formation energy", "method": {"name": "r²SCAN", "program": "dft", "known_error": "On oxides and halides in our tests, it missed measured formation enthalpies by 0.07 eV per atom and volumes by 1% on average. Its competing phases and elements may have used one too. Put on one zero, their energies agreed within 0.13 meV per atom in nine of ten, but about one magnetic run in fifty ended in another state."}, "notes": ["A learned potential took the relaxation's first steps, and DFT finished it. No distortion of lower symmetry was looked for, except any that an order of spins or orbitals brings, so the crystal may be unstable against one.", "The values with spin–orbit coupling rest on a further run, with no atom moved and the spins started along c. All the others leave it out.", "The hull is built from a list of measured and predicted phases of these elements, in the same method. Most of those were relaxed by a learned potential and then loosely by DFT, which in a few left the potential's cell as it was.", "The states at the Fermi level are averaged over about 0.1 eV.", "A label such as Ba1 counts that element's sites, in the structure's order.", "The formation energy is relative to bcc Ba, hcp Mg, rhombohedral Sb and O₂ molecules.", "Our list of phases has no other structure of this formula, so none was compared.", "r²SCAN can give a metal moments that are too large, or that the real one lacks, and can choose the wrong order."], "caution": "Some of these results are doubtful; see the notes after them.", "values": {"formation_energy_eV_per_atom": -2.589, "energy_above_hull_meV_per_atom": 0, "cohesive_energy_eV_per_atom": 5.1, "band_gap_eV": 0.0, "states_at_fermi_level_per_eV_per_atom": 0.3, "unenhanced_sommerfeld_coefficient_mJ_per_K2_per_mol_of_atoms": 0.71, "density_g_per_cm3": 6.09, "volume_Å3_per_atom": 16.02, "magnetic_order": "ferromagnetic", "kind_of_order_is_decided_in_this_method": false, "net_moment_μB_per_formula_unit": 1.0, "formation_energy_with_spin_orbit_eV_per_atom": -2.587, "band_gap_with_spin_orbit_eV": 0.0, "states_at_fermi_level_with_spin_orbit_per_eV_per_atom": 0.3, "dimensions_of_bonding": 3, "is_polar": false, "nearest_neighbours_Å": {"Sb–O": 1.99, "Mg–O": 2.09, "Ba–O": 2.68}, "neighbours": {"Ba1 and Ba2": "9 O at 2.68 to 2.90 Å", "Mg": "6 O (4 at 2.09 and 2 at 2.15 Å) [MgO₆ octahedron]", "Sb": "6 O (4 at 1.99 and 2 at 2.03 Å) [SbO₆ octahedron]", "O1": "1 Mg at 2.15 Å and 5 Ba (1 at 2.68, 2 at 2.88 and 2 at 2.90 Å)", "O2": "1 Sb at 2.03 Å and 5 Ba (1 at 2.78, 2 at 2.87 and 2 at 2.90 Å)", "O3": "1 Sb at 1.99 Å, 1 Mg at 2.09 Å and 4 Ba (2 at 2.80 and 2 at 2.81 Å)"}, "shortest_distances_of_other_pairs_Å": {"Ba–Mg": 3.45, "Ba–Sb": 3.46, "Ba–Ba": 3.83}, "lowest_mixture_of_other_formulas": [{"formula": "Ba5Sb2O9(O2)", "space_group": "C2/c", "share_of_atoms": 0.643, "formation_energy_eV_per_atom": -2.439, "structure_is_by_analogy": true}, {"formula": "BaO", "space_group": "Fm-3m", "share_of_atoms": 0.214, "formation_energy_eV_per_atom": -2.759, "structure_is_from": "the Materials Project"}, {"formula": "MgO", "space_group": "Fm-3m", "share_of_atoms": 0.143, "formation_energy_eV_per_atom": -2.973, "structure_is_from": "the Materials Project"}], "energy_above_that_mixture_meV_per_atom": -5}, "structure": {"cell": {"a": 5.746, "b": 13.477, "c": 5.794}, "sites": [["Ba", "4i", 0, 0.358, 0], ["Ba", "4j", 0, 0.1435, 0.5], ["Mg", "2a", 0, 0, 0], ["Sb", "2c", 0.5, 0, 0.5], ["O", "4i", 0, 0.1592, 0], ["O", "4j", 0, 0.3494, 0.5], ["O", "8o", 0.2559, 0, 0.257]], "relaxed_in": "r²SCAN", "before_relaxation": {"source": "a guess, made by putting other elements into another crystal's structure, and relaxing or resizing it with learned potentials", "space_group": "Cmmm", "cell": {"a": 5.777, "b": 13.383, "c": 5.783}, "sites": [["Ba", "4i", 0, 0.3555, 0], ["Ba", "4j", 0, 0.1437, 0.5], ["Mg", "2a", 0, 0, 0], ["Sb", "2c", 0.5, 0, 0.5], ["O", "4i", 0, 0.1592, 0], ["O", "4j", 0, 0.3484, 0.5], ["O", "8o", 0.2557, 0, 0.2583]]}}, "notes_on_the_results": {"notes": ["Through its 9 O, Ba1 shares faces with 5 Ba, 2 Mg and 2 Sb, edges with 4 Ba, and corners with 8 Ba and 1 Mg. Through its 9 O, Ba2 shares faces with 5 Ba, 2 Mg and 2 Sb, edges with 4 Ba, and corners with 8 Ba and 1 Sb. Through its 6 O, Mg shares faces with 8 Ba, and corners with 2 Ba and 4 Sb. Through its 6 O, Sb shares faces with 8 Ba, and corners with 2 Ba and 4 Mg.", "The relaxed crystal is itself among the listed phases, one built by analogy with a form of Ba₄InSbO₈.", "The magnetic order is undecided, since the lowest states are too close to rank with confidence.", "Its Fermi level lies about 0.3 eV below a gap of about 3.7 eV, with 1 hole between them for every 14 atoms. The crystal's carriers and moments are those of holes in its anions' p bands. A functional without exact exchange spreads such holes too far, and so can a hybrid on the same symmetric structure. A real crystal would probably trap them, on single anions or in bonds between two, and not be a magnetic metal."]}, "run_times": {"relaxation_and_ground_state": ["The learned potential PET-MAD, first guess at the structure, which DFT may not use (14 atoms): 12 s on 4 vCPUs (AMD EPYC).", "r²SCAN single point, 6 runs (14 atoms): from 14 s (120 k-points, light settings) to 37 s (144 k-points, spin-polarised, light settings) on 4 vCPUs (AMD EPYC), summing to 2.6 min.", "r²SCAN single point, 18 runs (spin-polarised): from 8 s (14 atoms, 160 k-points, light settings) to 95 s (56 atoms, 144 k-points) on 16 vCPUs (AMD EPYC), summing to 7.3 min.", "r²SCAN relaxation, 3 runs (spin-polarised): from 20 s (14 atoms, 200 k-points, 5 steps) to 59 s (56 atoms, 48 k-points, 6 steps) on 16 vCPUs (AMD EPYC), summing to 1.9 min.", "r²SCAN single point with band energies, 3 runs (14 atoms, 576 k-points, spin-polarised): from 27 s (bands at 15 k-points) to 43 s (bands at 190 k-points) on 16 vCPUs (AMD EPYC), summing to 1.8 min.", "r²SCAN single point with density of states (14 atoms, 90 k-points, 720-point k-mesh for the density of states, spin-polarised): 20 s on 16 vCPUs (AMD EPYC).", "r²SCAN+SOC single point with density of states (14 atoms, 90 k-points, 720-point k-mesh for the density of states): 2.2 min on 16 vCPUs (AMD EPYC).", "Together these used 3.8 vCPU-hours."]}}